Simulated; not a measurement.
{"formula": "BaMgGa3", "space_group": "Cmcm", "property": "Bader charges", "method": {"name": "r²SCAN, with Bader's analysis of the density", "program": "our DFT code", "known_error": "In our tests on over 100 crystals, our DFT code's and VASP's mean charges of an element differed by 0.01 e in the median, and by about 0.3 e at most, in perchlorates, where our DFT code's match a calculation with all the electrons."}, "notes": ["Sites are numbered by element in the order of the structure's list, and are given only where an element's atoms differ by 0.05 e or more.", "A Bader charge is not an oxidation state: in a salt it's usually smaller, and in an alloy it also counts how the atoms share the space.", "Our own script averages the atoms' charges, and gives any maximum of the density on a bond between two like atoms of a non-metal or metalloid to those atoms.", "Electrons between the atoms, as in an electride, count as an atom's unless the density has a maximum there."], "structure": {"cell": {"a": 4.708, "b": 24.98, "c": 4.336}, "sites": [["Ba", "4c", 0, 0.0799, 0.25], ["Mg", "4c", 0, 0.7933, 0.25], ["Ga", "4c", 0, 0.3676, 0.25], ["Ga", "4c", 0, 0.4749, 0.25], ["Ga", "4c", 0, 0.6844, 0.25]], "relaxed_in": "r²SCAN", "starting_structure": "a calculated one from the Alexandria database"}, "values": {"mean_charges_e": {"Ba": 1.2, "Mg": 1.4, "Ga": -0.86}, "charges_of_unlike_sites_e": {"Ga1": -0.93, "Ga2": -0.59, "Ga3": -1.07}, "mean_basin_volumes_Å3": {"Ba": 27.4, "Mg": 10.2, "Ga": 30.0}}, "ground_state": {"method": "r²SCAN", "program": "our DFT code", "energy_above_hull_meV_per_atom": 92, "magnetic_order": "none"}, "notes_on_the_results": {"notes": ["The remaining notes are on the crystal's structure and ground state.", "The crystal lies 92 meV per atom above another structure of this formula, one built by analogy with a form of BaMgIn₃, in space group I-4m2."]}, "run_times": {"this_property": ["Our DFT code, r²SCAN single point with Bader charges (10 atoms, 336 k-points): 51 s on 4 vCPUs (Intel Xeon)."]}}